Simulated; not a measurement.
{"property": "binding of a point defect to a dislocation", "host": "GaSb", "host_structure": "zinc-blende", "dislocation": "30° Shockley partial", "burgers_vector": "1/6⟨112⟩, 2.50 Å long", "line": "⟨110⟩", "glide_plane": "{111}", "core": "Sb core", "form": "glide set, with its core atoms paired along the line", "defect": "interstitial F", "series": ["Interstitials at the 30° Shockley partial (Sb core) in GaSb, by defect", "Interstitial F at the dislocations of GaSb, by dislocation"], "definition": "The defect's energy in the perfect crystal less that at its best place found at the core, each over the same cell without it, so that a positive value means attraction. The defect is defined by the atoms added and removed, and may take any shape. The main value has the Fermi level at the middle of each method's own gap, and on each side the charge that HSE06 makes stable there, among those found. The cores' own bands keep their filling.", "cell": "A periodic cell of 576 atoms, 17.3 Å long along the line, has two straight dislocations of opposite sign, joined by a ribbon of intrinsic stacking fault. Each lies 21 Å from the nearest other, and the cell was strained to cancel its mean stress, except along the line. The two cores are chemically unlike, and can carry opposite charges, which shifts each one's electrostatic potential. One dislocation takes the defect.", "method": "Plane-wave PAW DFT in our DFT code, at 0 K, with no vibrations or spin–orbit coupling. Every run has a cutoff of 330 eV (the middle of its fade, and below the program's default for many elements), with our DFT code's larger frozen core for Sb, and Gaussian smearing of 0.01 eV. r²SCAN relaxed the structures, at its own lattice. The values in HSE06 and a dielectric-dependent r²SCAN hybrid (6.4% exact exchange, which is 1/ε∞ in r²SCAN) are single points on those. Each supercell's energy follows our DFT code's search for lower electronic states, magnetic ones included. The reference is a perfect supercell of 576 atoms with the same length along the line. Forces are under 0.02 eV/Å, at the k-point (¼, ¼, ¼). Charged cells have Kumagai and Oba's correction, with r²SCAN's static permittivity (a mean of 16.8), and the two cells are aligned by the potential at the atoms farthest from the cores. A charge counts only where our own test finds its carriers bound to the defect, and not spread through the cell or along a core. A carrier that only a hybrid's own relaxation would trap is missed.", "search": "At the core the learned potential PET-MAD made 96 relaxations, from unlike hollows and other places and from random leaps. At each charge of the main search another learned potential relaxed 76 starts. DFT relaxed 14 structures: the lowest of those, and at other charges its own lowest and some with a bond opened, and some for their likeness to the crystal's best. The perfect crystal was searched likewise, with 15 in DFT.", "known_errors": "This kind of calculation missed its small check against measurements. In Si, r²SCAN binds neutral O 44% and neutral B 90% more strongly than measured, and neutral Au 53% more weakly, though measurements average over sites. A weaker check of sites, mostly against images of nitride alloys, passed with 9 of 10: in eight cases in GaN, AlN and diamond (four from one experiment) r²SCAN puts the solute on the observed side of the core, as its size alone would, and in GaN it picks the dislocation that gathers more Al, but not the one that gathers more Mg. Binding energies in other hosts, and the charge levels, are unchecked. In 15 repeats, a cell with 1.8 times the atoms changed r²SCAN's binding by 0.025 eV (3%) on average, and by up to 0.08 eV (20%) for a charged dopant in GaAs. In 5, a longer line changed it by 0.016 eV (1%) on average. In 29 random cases, two searches from different seeds, one twice as wide and neither with exchanges of atoms, gave main values within 0.05 eV in 25. For a vacancy and an interstitial in SiC they differed by 0.6 and 0.7 eV (19 and 66%). In 6 cases the energy at some charge differed by over 0.1 eV, so the other charges and the levels are less sure. On 67 bindings in 14 semiconductors, r²SCAN in VASP differed by 0.024 eV (2%) on average, and at most by 0.18 eV (43%), for Cu in InP. That leaves out five in which VASP ended in another spin state, and those in which it gave no value. In 58 tests of r²SCAN, PBEsol and RPBE on small cells, these settings gave forces within 0.5% of those at 600 eV with the default cores.", "doubts": ["A charged defect's binding here includes the electrostatic potential of a charged line, which depends on the distance to the other core, and in a real crystal on its screening.", "Some of these results are doubtful; see the notes after them."], "charge": {"at_the_core": -1, "in_the_perfect_crystal": -1}, "binding_energy_eV": {"r²SCAN": 0.81, "HSE06": 0.84, "dielectric-dependent r²SCAN hybrid": 0.83}, "agreement": "All find attraction. They span 0.03 eV, or 4% of their mean size.", "by_charge": {"+3": {"r²SCAN at the core": "not calculated", "r²SCAN in the perfect crystal": "leaves holes in a band"}, "+1": {"r²SCAN at the core": "1 Ga + 1 Sb at 1.98–2.12 Å, 0.0 μB, but not stable while the clean core is neutral, so the core itself may hold these carriers", "r²SCAN in the perfect crystal": "1 Ga + 1 Sb at 1.94–2.06 Å, 0.0 μB, and metastable, as freeing carriers to a band gains 0.16 eV"}, "0": {"r²SCAN at the core": "leaves holes in a band", "r²SCAN in the perfect crystal": "1 Ga at 1.85 Å, 1.0 μB, and metastable, as freeing carriers to a band gains 0.60 eV"}, "−1": {"r²SCAN at the core": "1 Ga at 1.87 Å, 0.0 μB", "r²SCAN in the perfect crystal": "1 Ga at 2.02 Å, 0.0 μB", "binding_eV": {"r²SCAN": 0.81, "HSE06": 0.84}}, "−3": {"r²SCAN at the core": "leaves electrons in a band", "r²SCAN in the perfect crystal": "leaves electrons in a band"}}, "charge_levels": {"about": "Transitions between the charges that count, in eV above the perfect crystal's valence edge, so with no shallow, hydrogen-like ones. HSE06 has only the charges that r²SCAN makes stable in or near its gap, at the core or in the crystal. The core's are given only within the window in which the clean core stays neutral, as judged by the clean array's bands and by opening a bond to trap two carriers.", "r²SCAN": {"crystal's_gap": 0.42, "in_the_perfect_crystal": "none found", "window": [0.09, 0.36], "at_the_core": "none found", "binding_eV_with_the_Fermi_level_at_the_window's_ends": [0.81, 0.81]}, "HSE06": {"crystal's_gap": 0.78, "in_the_perfect_crystal": {"+1/−1": 0.14}, "window": [0.1, 0.65], "at_the_core": "none found", "binding_eV_with_the_Fermi_level_at_the_window's_ends": [0.76, 0.84]}}, "by_place": {"about": "r²SCAN's binding at each unlike place that it relaxed, with the charge −1 there and in the perfect crystal.", "columns": ["x from the core's middle (Å)", "y", "the clean site's volume (% over the crystal's)", "nearest atoms", "binding (eV)"], "rows": [[-0.3, -0.1, 5.7, "1 Ga at 1.87 Å", 0.81], [0.2, -0.3, 5.3, "1 Ga at 1.89 Å", 0.81], [-0.4, -1.2, 5.7, "1 Sb at 2.08 Å", 0.69]]}, "structures_in_r²SCAN": {"about": "Of the main states. Atoms are given in Å from the guest, with z along the line, and at the core y normal to {111}. The crystal's nearest neighbours are 2.66 Å apart. An interstitial's clean site is the six nearest atoms of the clean cell. A Löwdin charge depends on its basis, and suits only a comparison of the two places.", "clean_core": {"period_ang": 8.67, "in_8.67_ang_of_line": {"rings_of_3_4_5_or_7_atoms": {"5": 3}, "atoms_without_their_four_usual_neighbours": {"Sb bonded to 3 Ga and 1 Sb": 2}}, "shortest_and_longest_bonds_ang": {"Ga–Sb": [2.61, 2.76], "Sb–Sb": [2.93, 2.93]}, "least_and_greatest_bond_angle_deg": [92, 123]}, "at_the_core": {"ang_from_the_core's_middle": 0.3, "side": "level with its middle", "clean_site's_Voronoi_volume_percent_over_the_crystal's": 5.7, "electron's_potential_energy_at_the_clean_site_over_the_far_atoms'_eV": -0.24, "nearest_atoms": "1 Ga at 1.87 Å", "host_atoms_that_moved_over_0.3_bonds": 1, "Lowdin_charge_e": -0.54, "moment_added_to_the_cell_muB": 0.0, "charge_correction_eV": 0.04, "atoms": ["F 0.00 0.00 0.00", "Ga -1.39 0.20 -1.24", "Ga 2.36 0.06 1.82", "Sb 0.11 -1.01 2.84", "Sb 0.22 -1.06 -2.98", "Sb -3.28 -0.84 0.34", "Ga -2.27 0.08 2.63", "Sb -1.68 2.81 -1.32", "Sb 2.17 2.67 1.29", "Ga 2.58 0.04 -2.66", "Sb 3.63 -0.84 -0.37", "Ga 0.88 3.58 -0.96", "Ga 0.15 -3.60 2.22", "Ga 0.16 -3.63 -2.31", "Sb -1.77 2.70 3.00", "Sb 1.35 -4.33 -0.06", "Sb 2.20 2.66 -3.06"]}, "in_the_perfect_crystal": {"nearest_atoms": "1 Ga at 2.02 Å", "host_atoms_that_moved_over_0.3_bonds": 0, "Lowdin_charge_e": -0.56, "moment_added_to_the_cell_muB": 0.0, "charge_correction_eV": 0.04, "atoms": ["F 0.00 0.00 0.00", "Ga 0.95 -0.67 -1.64", "Ga -2.55 -0.82 0.13", "Ga -0.07 2.68 0.13", "Ga 1.17 -0.83 2.28", "Sb -1.41 -1.77 -2.07", "Sb 1.20 1.92 -2.07", "Sb 2.50 -1.77 0.20", "Sb -2.60 1.84 0.14", "Sb 1.18 1.83 2.32", "Sb -1.34 -1.72 2.32"]}}, "notes_on_the_results": {"doubts": ["Our DFT code warned of gap_may_close in HSE06 and the dielectric-dependent r²SCAN hybrid."]}, "run_times": ["r²SCAN relaxation of the host alone in the dipole's cell, with a search for lower electronic states, in our DFT code (576 atoms): 65 s on one H100.", "a search of a defect's sites and shapes, with the learned potential PET-MAD, 2 runs (576 atoms): 209 to 389 s each on 16 vCPUs (AMD EPYC, Intel Xeon).", "r²SCAN relaxation of the defect in the dipole's cell, with a search for lower electronic states, in our DFT code, 14 runs (577 atoms): 69 to 143 s each on one H100.", "relaxations with a learned potential, and not DFT, 9 runs (577 atoms): 4 to 22 s each on one shared H100.", "r²SCAN relaxation of the host after the guest has left, in the dipole's cell, with a search for lower electronic states, in our DFT code (576 atoms): 72 s on one H100.", "HSE06 single point of the defect in the dipole's cell, with a search for lower electronic states, in our DFT code, 2 runs (577 atoms): 146 to 155 s each on one H100.", "HSE06 single point of the host alone in the dipole's cell, with a search for lower electronic states, in our DFT code (576 atoms): 136 s on one H100.", "r²SCAN relaxation of carriers that the clean core traps, in the dipole's cell, with a search for lower electronic states, in our DFT code, 2 runs (576 atoms): 65 to 72 s each on one H100.", "HSE06 single point of carriers that the clean core traps, in the dipole's cell, with a search for lower electronic states, in our DFT code (576 atoms): 144 s on one H100.", "dielectric-dependent r²SCAN hybrid single point of the defect in the dipole's cell, with a search for lower electronic states, in our DFT code (577 atoms): 179 s on one H100.", "dielectric-dependent r²SCAN hybrid single point of the host alone in the dipole's cell, with a search for lower electronic states, in our DFT code (576 atoms): 178 s on one H100.", "r²SCAN relaxation of the host alone in the perfect supercell, with a search for lower electronic states, in our DFT code (576 atoms): 57 s on one H100.", "r²SCAN relaxation of the defect in the perfect supercell, with a search for lower electronic states, in our DFT code, 15 runs (577 atoms): 59 to 128 s each on one H100.", "HSE06 single point of the defect in the perfect supercell, with a search for lower electronic states, in our DFT code, 2 runs (577 atoms): 145 to 154 s each on one H100.", "HSE06 single point of the host alone in the perfect supercell, with a search for lower electronic states, in our DFT code (576 atoms): 136 s on one H100.", "dielectric-dependent r²SCAN hybrid single point of the defect in the perfect supercell, with a search for lower electronic states, in our DFT code (577 atoms): 183 s on one H100.", "dielectric-dependent r²SCAN hybrid single point of the host alone in the perfect supercell, with a search for lower electronic states, in our DFT code (576 atoms): 161 s on one H100."]}